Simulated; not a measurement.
{"formula": "Sc3SnO", "space_group": "Pm-3m", "property": "relaxed structure and formation energy", "method": {"name": "r²SCAN", "program": "dft", "known_error": "On compounds other than oxides and halides in our tests, it missed measured formation enthalpies by 0.06 eV per atom and volumes by 1.6% on average. Its competing phases and elements may have used any of our builds. Put on one zero, their energies agreed within 0.13 meV per atom in nine of ten, but about one magnetic run in fifty ended in another state."}, "notes": ["A learned potential took the relaxation's first steps, and DFT finished it. No distortion of lower symmetry was looked for, except any that an order of spins or orbitals brings, so the crystal may be unstable against one.", "The values with spin–orbit coupling rest on a further run, with no atom moved. All the others leave it out.", "The hull is built from a list of measured and predicted phases of these elements, in the same method. Most of those were relaxed by a learned potential and then loosely by DFT, which in a few left the potential's cell as it was.", "In our tests the cohesive energies of 22 transition metals missed by 0.4 eV per atom on average, and a compound carries its elements' errors in proportion.", "The states at the Fermi level are averaged over about 0.1 eV.", "The formation energy is relative to hcp Sc (ferromagnetic in r²SCAN, unlike the real metal; the moments lower that metal by about 40 meV per Sc atom), grey Sn and O₂ molecules.", "Our list of phases has no other structure of this formula, so none was compared."], "structure": {"cell": {"a": 4.432}, "sites": [["Sc", "3c", 0, 0.5, 0.5], ["Sn", "1a", 0, 0, 0], ["O", "1b", 0.5, 0.5, 0.5]], "relaxed_in": "r²SCAN", "before_relaxation": {"source": "a calculated one from the Alexandria database", "space_group": "Pm-3m", "cell": {"a": 4.458}, "sites": [["Sc", "3c", 0, 0.5, 0.5], ["Sn", "1a", 0, 0, 0], ["O", "1b", 0.5, 0.5, 0.5]]}}, "values": {"formation_energy_eV_per_atom": -1.611, "energy_above_hull_meV_per_atom": 79, "cohesive_energy_eV_per_atom": 5.25, "band_gap_eV": 0.0, "states_at_fermi_level_per_eV_per_atom": 1.03, "unenhanced_sommerfeld_coefficient_mJ_per_K2_per_mol_of_atoms": 2.42, "density_g_per_cm3": 5.14, "volume_Å3_per_atom": 17.41, "magnetic_order": "none", "list_of_orders": [{"order": "parallel spins", "energy_meV_per_magnetic_atom": -1.5}, {"order": "no moments", "energy_meV_per_magnetic_atom": 0}], "formation_energy_with_spin_orbit_eV_per_atom": -1.612, "band_gap_with_spin_orbit_eV": 0.0, "states_at_fermi_level_with_spin_orbit_per_eV_per_atom": 1.03, "dimensions_of_bonding": 3, "is_polar": false, "nearest_neighbours_Å": {"Sc–O": 2.22, "Sc–Sn": 3.13}, "neighbours": {"Sc": "2 O at 2.22 Å (180° apart), 8 Sc at 3.13 Å and 4 Sn at 3.13 Å", "Sn": "12 Sc at 3.13 Å [cuboctahedron]", "O": "6 Sc at 2.22 Å [OSc₆ octahedron]"}, "lowest_mixture_of_other_formulas": [{"formula": "Sc3Sn", "space_group": "P6_3/mmc", "share_of_atoms": 0.4, "formation_energy_eV_per_atom": -0.509, "structure_is_from": "the Materials Project"}, {"formula": "Sc2O3", "space_group": "Ia-3", "share_of_atoms": 0.333, "formation_energy_eV_per_atom": -3.857, "structure_is_from": "the Materials Project"}, {"formula": "Sc5Sn3", "space_group": "P6_3/mcm", "share_of_atoms": 0.267, "formation_energy_eV_per_atom": -0.753, "structure_is_from": "the Materials Project"}], "energy_above_that_mixture_meV_per_atom": 79}, "notes_on_the_results": {"notes": ["This is the lowest state found from six collinear starts. The list's distances and energies, per Sc, are from rougher runs with fewer k-points, on the structure relaxed from parallel spins. With the two compared states relaxed and with the full k-points, the lowest of them loses its moments."]}, "run_times": {"relaxation_and_ground_state": ["The learned potential PET-MAD, first guess at the structure, which DFT may not use (5 atoms): 9 s on 4 vCPUs (AMD EPYC).", "r²SCAN single point, 18 runs: from 6 s (5 atoms, 500 k-points, light settings) to 19 s (10 atoms, 216 k-points, spin-polarised, light settings) on 4 vCPUs (AMD EPYC), summing to 3.7 min.", "r²SCAN relaxation (5 atoms, 500 k-points, 4 steps): 8 s on 4 vCPUs (AMD EPYC).", "r²SCAN single point with band energies (5 atoms, 500 k-points, bands at 118 k-points): 9 s on 4 vCPUs (AMD EPYC).", "r²SCAN single point with density of states (5 atoms, 256 k-points, 2,048-point k-mesh for the density of states): 8 s on 4 vCPUs (AMD EPYC).", "r²SCAN+SOC single point with density of states (5 atoms, 256 k-points, 2,048-point k-mesh for the density of states): 8 s on 16 vCPUs (AMD EPYC).", "Together these used 19 vCPU-minutes."]}}